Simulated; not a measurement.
{"formula": "Sr3CaSn4O12", "space_group": "Pm", "property": "Seebeck coefficient against doping and temperature", "of": {"carriers": "electrons"}, "method": {"name": "Boltzmann equation at a constant relaxation time, on HSE06's bands with spin–orbit coupling, as our own script fitted them to its levels and r²SCAN's", "program": "The DFT code and BoltzTraP2 26.3.1", "known_error": "In our only tests with gaps over 1 eV in r²SCAN, on three oxides and TiCoSb, whose gaps reach 2.2 eV, it fell short of all 14 measured coefficients, typically by a third. Our checks add no k-points between the lines that a note describes, so a value can occasionally be off by several times what they show, above all where many bands cross near an edge, as in a supercell."}, "notes": ["Each mass is that of one parabolic band with as many electrons and the same conductivity or Seebeck coefficient.", "The values without an axis are for grains of all orientations side by side. In so low a symmetry the axes are the conductivity's principal ones, which are found anew at each doping and temperature.", "While one sign of carrier conducts, the coefficient depends on how the relaxation time changes with energy, and not on its length. The second set of values has scattering in proportion to the density of states, which in doped crystals missed measurements by more, nearly always falling short, and sometimes had the wrong sign.", "The highest power factor is sought among the dopings of 10¹⁷ to 10²¹ per cm³ that give the coefficient the carriers' own sign, and leave the Fermi level within 0.5 eV of the gap.", "Doping only moves the Fermi level in the static crystal's bands, which is crude at 10²¹ per cm³. Phonon drag and polarons are left out, and whether the crystal can be so doped or so heated isn't calculated.", "The remaining notes are on the crystal's structure and ground state.", "The gap in r²SCAN is typically 20 to 30% too narrow, by our tests."], "structure": {"cell": {"a": 5.672, "b": 8.047, "c": 5.721, "beta": 89.93}, "sites": [["Sr", "1a", 0, 0, 0], ["Sr", "1a", 0.4836, 0, 0.4932], ["Sr", "1b", 0.4975, 0.5, 0.5594], ["Ca", "1b", 0.9841, 0.5, 0.0738], ["Sn", "2c", 0.4922, 0.2523, 0.0279], ["Sn", "2c", 0.993, 0.2517, 0.5307], ["O", "1a", 0.5627, 0, 0.0372], ["O", "1a", 0.9206, 0, 0.5507], ["O", "1b", 0.0632, 0.5, 0.4916], ["O", "1b", 0.4007, 0.5, 0.0158], ["O", "2c", 0.2069, 0.2113, 0.244], ["O", "2c", 0.2836, 0.2151, 0.7393], ["O", "2c", 0.708, 0.288, 0.3127], ["O", "2c", 0.787, 0.299, 0.8224]], "relaxed_in": "r²SCAN", "starting_structure": "a calculated one from the Materials Project"}, "values": {"net_doping_per_cm3": [1e+18, 1e+19, 1e+20, 1e+21], "seebeck_coefficient_microvolt_per_K": {"300 K": [-360, -174, -50, null], "600 K": [-450, -256, -95, null], "900 K": [-504, -308, -132, null]}, "seebeck_coefficient_with_scattering_by_density_of_states_microvolt_per_K": {"300 K": [-316, null, -31, null], "600 K": [-404, -212, -64, null], "900 K": [-455, -261, -94, null]}, "seebeck_coefficient_by_axis_microvolt_per_K": {"best conducting": {"300 K": [-360, -174, -50, null], "600 K": [-450, -256, -95, null], "900 K": [-503, -307, -132, null]}, "second": {"300 K": [-360, -174, -50, null], "600 K": [-450, -256, -95, null], "900 K": [-503, -308, -132, null]}, "third": {"300 K": [-361, -175, -50, null], "600 K": [-451, -257, -95, null], "900 K": [-504, -308, -132, null]}}, "conductivity_over_relaxation_time_1e18_per_ohm_m_s": {"300 K": [0.079, 0.78, 7.4, null], "600 K": [0.077, 0.76, 7.3, null], "900 K": [0.075, 0.75, 7.2, null]}, "conductivity_over_relaxation_time_by_axis_1e18_per_ohm_m_s": {"best conducting": {"300 K": [0.086, 0.85, 8.1, null], "600 K": [0.084, 0.83, 8.0, null], "900 K": [0.082, 0.82, 7.9, null]}, "second": {"300 K": [0.077, 0.76, 7.2, null], "600 K": [0.075, 0.75, 7.2, null], "900 K": [0.073, 0.73, 7.1, null]}, "third": {"300 K": [0.073, 0.72, 6.9, null], "600 K": [0.071, 0.71, 6.9, null], "900 K": [0.07, 0.7, 6.8, null]}}, "fermi_level_above_the_conduction_band_bottom_eV": {"300 K": [-0.04, 0.03, 0.21, null], "600 K": [-0.14, -0.01, 0.2, null], "900 K": [-0.26, -0.07, 0.18, null]}, "conductivity_mass_in_electron_masses": {"300 K": [0.36, 0.36, 0.38, null], "600 K": [0.37, 0.37, 0.38, null], "900 K": [0.38, 0.38, 0.39, null]}, "seebeck_mass_in_electron_masses": {"300 K": [0.35, 0.36, 0.36, null], "600 K": [0.36, 0.36, 0.36, null], "900 K": [0.36, 0.36, 0.37, null]}, "highest_power_factor_over_relaxation_time_1e10_W_per_m_K2_s": {"300 K": 2.5, "600 K": 6.9, "900 K": 13}, "doping_at_that_power_factor_per_cm3": {"300 K": 2e+19, "600 K": 5e+19, "900 K": 1e+20}, "seebeck_coefficient_at_that_power_factor_microvolt_per_K": {"300 K": -132, "600 K": -131, "900 K": -132}, "gap_of_these_bands_eV": 3.68}, "ground_state": {"method": "r²SCAN", "program": "dft", "energy_above_hull_meV_per_atom": 8, "magnetic_order": "none"}, "notes_on_the_results": {"notes": ["The bands are r²SCAN's, corrected by a fit to HSE06's own levels at 51 k-points. Near the edges the fit misses a point that is left out of it by about 8 meV, on average.", "The bands have a gap of 3.68 eV, against a gap of 2.77 eV in r²SCAN with spin–orbit coupling.", "Within 0.3 eV of their bottom, the conduction bands have minima at Γ (one valley).", "The sums count the calculated bands' states within 1.2 eV of the band edges, with BoltzTraP2's limit on the Fermi function's argument (fd._FD_XMAX) set to 60. For the second set, our script finds the mean squared velocity at each energy in bins of 0.005 meV, on up to eight randomly shifted k-meshes.", "BoltzTraP2 interpolated the bands from 590 k-points that symmetry leaves distinct, and misses further points near the edges by about 1 meV. The crystal's lattice planes lie up to 8.0 Å apart, so each k-point near a band edge was put on a line of 12 across the zone, at right angles to those planes. As a check, the sums were repeated with lines of half as many, and with a Fourier series that is smoother from one line to the next, each time with other random shifts. That changes the given tables of Seebeck coefficients and conductivities by 5% or less, with a coefficient's size taken as at least 86 μV/K and at most 500. Any that it changes by over 5%, or doesn't give, is null, as is an axis's coefficient wherever its conductivity is. So is any mass or power factor that rests on one, or itself changes by over 10%, or whose best doping isn't settled.", "A Seebeck coefficient is also null where the Fermi level would lie over 0.5 eV beyond the gap, which wasn't calculated."]}, "run_times": {"this_property": ["r²SCAN+SOC single point with band energies, 5 runs (20 atoms, 36 k-points): from 21 s (bands at 9 k-points) to 52 s (bands at 65 k-points) on 16 vCPUs, summing to 3.7 min.", "Gaussian-process model of a hybrid's correction to the bands, 4 runs: 2 s each on 4 vCPUs (AMD EPYC), summing to 8 s.", "HSE06+SOC single point with band energies, 4 runs (20 atoms, 16 k-points, light settings): from 3.0 min (bands at 12 k-points) to 3.4 min (bands at 9 k-points) on 16 vCPUs, summing to 13 min.", "r²SCAN+SOC single point with band energies, 5 runs (20 atoms, 36 k-points): from 85 s to 5.4 min (both of those: bands at 81 k-points) on 16 vCPUs (Intel Xeon), summing to 16 min.", "BoltzTraP2, band interpolation and Boltzmann transport, 3 runs (20 atoms, 40 bands): from 48 s to 51 s (both of those: 590 irreducible k-points) on 4 vCPUs (AMD EPYC), summing to 2.5 min.", "BoltzTraP2, band interpolation and search for valleys (20 atoms, 40 bands, 192 irreducible k-points): 4 s on 4 vCPUs (AMD EPYC).", "Together these used 8.8 vCPU-hours."]}}